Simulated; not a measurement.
{"formula": "Cu3Sn", "space_group": "Cmcm", "property": "surface energy and work function", "of": {"face": "(0 1 0)", "terminations": ["Sn, with Cu at 0.23 Å, 2 Cu at 0.91 Å, 2 Cu at 2.39 Å, Cu at 3.08 Å, Sn at 3.30 Å, Sn at 4.80 Å and Cu at 5.04 Å beneath it as cut", "Sn, with Cu at 0.25 Å, 2 Cu at 0.91 Å, 2 Cu at 2.40 Å and Cu at 3.12 Å beneath it as cut"]}, "method": {"name": "r²SCAN on a slab", "program": "dft", "known_error": "In our r²SCAN tests, work functions were 0.2 eV too low on average and up to 0.7 (37 faces of 16 crystals), and five elements' mean surface energies within 21% of measurement; compounds' are untested."}, "notes": ["The surface stress is rough: in our test on one face of a metal, it went from 0.8 to 1.9 N/m with the mesh and the thickness.", "The cut breaks 34.2 Cu–Sn (2.74 to 2.76 Å) and 17.1 Cu–Cu (2.97 to 2.99 Å) bonds per nm², for the two new faces together.", "The slab's two sides differ, so its energy and stress are their means, and any pair of numbers is in the order of the terminations.", "The slab is bare and stoichiometric. A learned potential (PET-OMat) chose its cut and starting positions, from which r²SCAN relaxed it, with its middle held. A reconstruction may have been missed, and no other thickness was tried.", "The values leave out spin–orbit coupling.", "The remaining notes are on the crystal's structure and ground state.", "r²SCAN puts grey tin, the reference for Sn, about 0.1 eV per atom too far below white tin, the metal (against the real difference in Mehl et al., arXiv:2010.07168). So a metal's formation energy can be about 0.1 eV too high for each Sn atom, as our fit to measured intermetallics also finds, with a wide scatter. That changes its energy above the hull only where elemental Sn is a competing phase."], "structure": {"cell": {"a": 5.465, "b": 38.391, "c": 4.28}, "sites": [["Cu", "4c", 0, 0.0376, 0.25], ["Cu", "4c", 0, 0.1617, 0.25], ["Cu", "4c", 0, 0.2872, 0.25], ["Cu", "4c", 0, 0.4131, 0.25], ["Cu", "8g", 0.2373, 0.9805, 0.25], ["Cu", "8g", 0.2441, 0.6055, 0.25], ["Cu", "8g", 0.2463, 0.7307, 0.25], ["Cu", "8g", 0.2484, 0.8557, 0.25], ["Sn", "4c", 0, 0.5426, 0.25], ["Sn", "4c", 0, 0.6681, 0.25], ["Sn", "4c", 0, 0.793, 0.25], ["Sn", "4c", 0, 0.9171, 0.25]], "relaxed_in": "r²SCAN", "starting_structure": "a measured one from the Crystallography Open Database", "slab": {"atoms": 32, "thickness_A": 19.2, "surface_cell": {"a": 4.28, "b": 5.47, "gamma": 90.0}}}, "values": {"mean_surface_energy_J_per_m2": 0.91, "work_function_eV": [4.58, 4.57], "mean_tensile_surface_stress_averaged_over_directions_N_per_m": 2.7, "outer_atoms_move_out_from_slab_middle_A": [{"Sn": 0.08}, {"Sn": 0.09}]}, "ground_state": {"method": "r²SCAN", "program": "dft", "energy_above_hull_meV_per_atom": 30, "magnetic_order": "none"}, "notes_on_the_results": {"notes": ["Another cut of this face gives 0.92 J/m², as the mean of its two sides."]}, "run_times": {"this_property": ["The learned potential PET-OMat, first guess at the structure, which DFT may not use (32 atoms): 18 s on 4 vCPUs (AMD EPYC).", "The learned potential PET-OMat, screening and relaxations of candidate slabs, 3 runs (at most 112 atoms): from 93 s (1 face) to 4.1 min (9 faces) on 16 vCPUs, summing to 7.4 min.", "r²SCAN relaxation in a fixed cell, 7 runs (cell with vacuum): from 41 s (32 atoms, 63 k-points, 4 steps) to 5.7 min (96 atoms, 18 k-points, 4 steps) on 16 vCPUs (AMD EPYC), summing to 21 min.", "r²SCAN single point, 9 runs: from 60 s (32 atoms, 130 k-points, cell with vacuum) to 5.5 min (96 atoms, 39 k-points, cell with vacuum) on 16 vCPUs (AMD EPYC), summing to 24 min.", "r²SCAN single point (32 atoms, 520 k-points): 5 s on one H100 GPU.", "Together these used 14 vCPU-hours and 5 s of an H100.", "These runs were for 7 cuts of its faces together."]}}